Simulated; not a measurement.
{"formula": "V12FeGe3", "space_group": "Pmmm", "property": "Bader charges", "method": {"name": "r²SCAN, with Bader's analysis of the density", "program": "our DFT code", "known_error": "In our tests on over 100 crystals, our DFT code's and VASP's mean charges of an element differed by 0.01 e in the median, and by about 0.3 e at most, in perchlorates, where our DFT code's match a calculation with all the electrons."}, "notes": ["A Bader charge is not an oxidation state: in a salt it's usually smaller, and in an alloy it also counts how the atoms share the space.", "Our own script averages the atoms' charges, and gives any maximum of the density on a bond between two like atoms of a non-metal or metalloid to those atoms.", "Electrons between the atoms, as in an electride, count as an atom's unless the density has a maximum there.", "The remaining notes are on the crystal's structure and ground state.", "r²SCAN puts the magnetic metals Cr, Fe and Co too low in energy beside many of their compounds, so one that has been made can seem unstable, most of all where that element is among its competing phases.", "r²SCAN can give a metal moments that are too large, or that the real one lacks, and can choose the wrong order."], "values": {"mean_charges_e": {"V": 0.46, "Fe": -1.34, "Ge": -1.41}, "mean_basin_volumes_Å3": {"V": 11.6, "Fe": 16.0, "Ge": 18.1}}, "structure": {"cell": {"a": 4.707, "b": 4.708, "c": 9.436}, "sites": [["V", "2m", 0, 0.2555, 0], ["V", "2n", 0, 0.2462, 0.5], ["V", "2s", 0.5, 0, 0.1165], ["V", "2s", 0.5, 0, 0.3699], ["V", "4x", 0.2551, 0.5, 0.2454], ["Fe", "1f", 0.5, 0.5, 0], ["Ge", "1h", 0.5, 0.5, 0.5], ["Ge", "2q", 0, 0, 0.2503]], "relaxed_in": "r²SCAN", "starting_structure": "a calculated one from the Alexandria database"}, "ground_state": {"method": "r²SCAN", "program": "our DFT code", "energy_above_hull_meV_per_atom": 7, "magnetic_order": "ferrimagnetic"}, "run_times": {"this_property": ["Our DFT code, r²SCAN single point with Bader charges (16 atoms, 448 k-points, spin-polarised): 89 s on 16 vCPUs (AMD EPYC)."]}}